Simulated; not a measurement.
{"material": "amorphous Y₀.₆B₀.₄O₁.₅ on Si", "family": "amorphous insulators on silicon, germanium and other cubic channels", "design": {"channel": "Si", "host": "Y", "guest": "B", "share": 0.4, "nitrogen": 0}, "what": "one periodic stack of amorphous Y₀.₆B₀.₄O₁.₅ and Si(001), with two interfaces", "formula": "Y29B19O88Si88", "method": "A stack is periodic, with two abrupt interfaces on Si(001), and has no native oxide, interlayer, hydrogen or fixed charge. The insulator has just enough extra anions to take the electrons of the faces' cut bonds. The insulator was melted and quenched between the faces by the learned potential PET-MAD, with every mass set to 25 u, under restraints that keep the channel whole, its back bonds free of anions, the anions apart and the film unpolarised. Then r²SCAN relaxed it for up to about eight steps at one k-point, with the channel's inner planes held, and lined up the two sides by the potentials at their atoms. The insulator's edges are medians over 6 cells of the glass alone, which PET-MAD quenched and r²SCAN relaxed. They are from PBE0 with 1/ε∞ of exact exchange, in one snapshot of PET-MAD's zero-point and 300 K vibrations. The channel's edges are HSE06's at r²SCAN's lattice, with the valence edge raised as spin–orbit coupling raises r²SCAN's. The code is our DFT code, but for the channel's lattice and spin–orbit shift and the glass's ε∞, which are VASP's.", "check_against_measurements": {"summary": "This method failed its check, against internal photoemission from one group on 12 channels and photoemission from seven groups on silicon. Between channels, a change in the insulator's conduction edge over the channel's valence edge was 0.68 eV off (root mean square), where 0.5 was allowed and predicting no change gives 0.70. A change of insulator was 0.69 eV off for electrons, against 0.64, and 0.87 for holes, against 0.92. Without silica, both were about twice as far off as predicting no change. Against internal photoemission, the conduction edges of insulators other than silica lay 0.5 eV too low on silicon, on average, and 0.5 eV too high on germanium. Barriers for holes were 0.7 eV too high on average, and Al₂O₃'s and HfO₂'s on silicon 0.9 to 2.3 eV too high. Nine of the alloy channels weren't compared, SiGe among them. The channel's gap, which the barrier for electrons subtracts, is unchecked, as are the density, the permittivity and the bonds.", "properties": {}}, "caveats": ["The potential feels no long-range field, and it sets where the ions near the interface end up, and so the interface's dipole. Melting eight pairs again in r²SCAN moved their mean barriers by up to 0.7 eV, and the standard errors leave that out.", "A stack has a gap if r²SCAN gives it over 0.3 eV at its one k-point. The others are averaged in, and the mean is unsound if they are the majority.", "By our own rule, a cell is partly crystallised if its cations' strongest Bragg peak is over half a perfect crystal's. Glassy ones have 0.15 to 0.4 of it, and some lie between.", "The hybrid's gaps of these glasses can miss those of real films by about 2 eV either way. Silica's is 9.9 eV against a measured 8.9 (Afanas'ev and Stesmans, 2000)."], "against_photoemission": "This very pair wasn't compared. In the check's Y₂O₃ on Si, the insulator's conduction edge over the channel's valence edge is 0.13 eV below the median of 2 series of measurements (whose values span 0.4 eV), and the barrier for holes is 0.14 eV below the median of 2 series of measurements (whose values span 0.8 eV). This design may miss by another amount.", "this_stack": {"electron_barrier_ev": 2.199, "hole_barrier_ev": 3.503, "r2scan_gap_at_one_k_point_ev": 1.218}, "mean_of_all_stacks": {"electron_barrier_ev": 2.144, "hole_barrier_ev": 3.558, "percent_with_a_gap": 100.0}, "partly_crystallised": false, "strongest_bragg_peak_of_the_cations": 0.154, "mean_atom_of_the_channel_faces": {"bonds_to_insulator_anions": 2.0, "bonds_to_insulator_cations": 0.0, "bonds_along_the_face": 0.0, "share_with_under_four_bonds": 0.0}, "largest_force_left_ev_angstrom": 0.036, "quench_ps": 13.8, "structure_from_learned_potential": {"lattice_angstrom": [[10.88, 0.0, 0.0], [0.0, 10.88, 0.0], [0.0, 0.0, 31.014]], "sites_fractional": [["Si", 0.0127, 0.012, 0.4337], ["Si", 0.2277, 0.2073, 0.4424], ["Si", 0.9934, 0.4667, 0.4433], ["Si", 0.2646, 0.7776, 0.4381], ["Si", 0.4852, 0.9722, 0.4404], ["Si", 0.7819, 0.2631, 0.4405], ["Si", 0.4938, 0.5106, 0.4331], ["Si", 0.7104, 0.722, 0.438], ["Si", 0.1302, 0.3636, 0.3976], ["Si", 0.3766, 0.1157, 0.3971], ["Si", 0.1255, 0.8753, 0.392], ["Si", 0.3634, 0.6293, 0.3919], ["Si", 0.6238, 0.3658, 0.3986], ["Si", 0.8765, 0.1275, 0.392], ["Si", 0.6212, 0.8706, 0.3929], ["Si", 0.8763, 0.6175, 0.4011], ["Si", 0.0033, 0.2509, 0.3499], ["Si", 0.2513, 0.0006, 0.3499], ["Si", 0.9953, 0.7442, 0.3529], ["Si", 0.2442, 0.4954, 0.3512], ["Si", 0.4987, 0.246, 0.3528], ["Si", 0.7482, 0.9991, 0.3509], ["Si", 0.4965, 0.7482, 0.3491], ["Si", 0.7487, 0.497, 0.3535], ["Si", 0.125, 0.125, 0.3069], ["Si", 0.375, 0.375, 0.3069], ["Si", 0.125, 0.625, 0.3069], ["Si", 0.375, 0.875, 0.3069], ["Si", 0.625, 0.125, 0.3069], ["Si", 0.875, 0.375, 0.3069], ["Si", 0.625, 0.625, 0.3069], ["Si", 0.875, 0.875, 0.3069], ["Si", 0.0, 0.0, 0.2631], ["Si", 0.25, 0.25, 0.2631], ["Si", 0.0, 0.5, 0.2631], ["Si", 0.25, 0.75, 0.2631], ["Si", 0.5, 0.0, 0.2631], ["Si", 0.75, 0.25, 0.2631], ["Si", 0.5, 0.5, 0.2631], ["Si", 0.75, 0.75, 0.2631], ["Si", 0.125, 0.375, 0.2192], ["Si", 0.375, 0.125, 0.2192], ["Si", 0.125, 0.875, 0.2192], ["Si", 0.375, 0.625, 0.2192], ["Si", 0.625, 0.375, 0.2192], ["Si", 0.875, 0.125, 0.2192], ["Si", 0.625, 0.875, 0.2192], ["Si", 0.875, 0.625, 0.2192], ["Si", 0.0, 0.25, 0.1754], ["Si", 0.25, 0.0, 0.1754], ["Si", 0.0, 0.75, 0.1754], ["Si", 0.25, 0.5, 0.1754], ["Si", 0.5, 0.25, 0.1754], ["Si", 0.75, 0.0, 0.1754], ["Si", 0.5, 0.75, 0.1754], ["Si", 0.75, 0.5, 0.1754], ["Si", 0.125, 0.125, 0.1315], ["Si", 0.375, 0.375, 0.1315], ["Si", 0.125, 0.625, 0.1315], ["Si", 0.375, 0.875, 0.1315], ["Si", 0.625, 0.125, 0.1315], ["Si", 0.875, 0.375, 0.1315], ["Si", 0.625, 0.625, 0.1315], ["Si", 0.875, 0.875, 0.1315], ["Si", 0.9976, 0.9989, 0.0886], ["Si", 0.2592, 0.2446, 0.0874], ["Si", 0.9962, 0.5003, 0.0891], ["Si", 0.2512, 0.7524, 0.0856], ["Si", 0.5002, 0.9978, 0.0868], ["Si", 0.747, 0.2584, 0.085], ["Si", 0.5021, 0.4974, 0.0846], ["Si", 0.7577, 0.7467, 0.0878], ["Si", 0.1314, 0.3802, 0.0502], ["Si", 0.3737, 0.1131, 0.0392], ["Si", 0.1109, 0.8704, 0.0426], ["Si", 0.3844, 0.6311, 0.0411], ["Si", 0.6216, 0.3772, 0.0341], ["Si", 0.8841, 0.1336, 0.0458], ["Si", 0.6409, 0.8801, 0.0461], ["Si", 0.8722, 0.6156, 0.0414], ["Si", 0.0312, 0.2425, 0.0052], ["Si", 0.2087, 0.012, 0.9976], ["Si", 0.0124, 0.7192, 0.9969], ["Si", 0.2285, 0.5218, 0.0054], ["Si", 0.5192, 0.2144, 0.9928], ["Si", 0.7459, 0.0275, 0.0024], ["Si", 0.5359, 0.7454, 0.0017], ["Si", 0.7328, 0.5296, 0.9895], ["O", 0.4649, 0.3684, 0.627], ["O", 0.5254, 0.5785, 0.8693], ["Y", 0.8941, 0.3213, 0.9055], ["Y", 0.5782, 0.6841, 0.6889], ["O", 0.8416, 0.912, 0.8875], ["O", 0.6623, 0.4279, 0.5071], ["O", 0.3578, 0.9765, 0.6035], ["O", 0.9488, 0.9432, 0.4745], ["Y", 0.8515, 0.4613, 0.5404], ["O", 0.1398, 0.6346, 0.9851], ["O", 0.3712, 0.1307, 0.6987], ["Y", 0.3089, 0.1279, 0.9084], ["O", 0.0413, 0.2918, 0.8488], ["O", 0.9476, 0.6543, 0.7839], ["O", 0.7538, 0.1774, 0.4821], ["O", 0.7319, 0.5983, 0.5674], ["O", 0.4001, 0.3887, 0.811], ["O", 0.1909, 0.5842, 0.5874], ["O", 0.6047, 0.1561, 0.6259], ["Y", 0.8031, 0.9348, 0.6938], ["B", 0.3505, 0.4845, 0.7881], ["O", 0.644, 0.0723, 0.8151], ["Y", 0.675, 0.3512, 0.6349], ["O", 0.8631, 0.1204, 0.8983], ["B", 0.749, 0.4118, 0.8472], ["O", 0.7963, 0.2696, 0.6893], ["O", 0.2945, 0.3332, 0.898], ["Y", 0.0338, 0.4862, 0.8119], ["O", 0.4364, 0.4748, 0.926], ["O", 0.2004, 0.8708, 0.5687], ["O", 0.9701, 0.3171, 0.9671], ["O", 0.6372, 0.1215, 0.9878], ["Y", 0.5826, 0.6041, 0.5208], ["Y", 0.8418, 0.014, 0.8241], ["O", 0.8005, 0.7183, 0.8368], ["O", 0.135, 0.6374, 0.8551], ["O", 0.7887, 0.185, 0.7754], ["O", 0.1769, 0.1113, 0.8522], ["O", 0.0944, 0.5771, 0.6919], ["O", 0.7572, 0.3166, 0.5752], ["O", 0.6709, 0.0599, 0.5616], ["O", 0.6394, 0.6517, 0.9791], ["O", 0.8083, 0.9768, 0.9578], ["O", 0.4245, 0.5767, 0.7714], ["Y", 0.9792, 0.2224, 0.7391], ["B", 0.8392, 0.0082, 0.9155], ["O", 0.115, 0.1112, 0.4517], ["O", 0.3721, 0.7586, 0.6861], ["B", 0.2614, 0.2011, 0.6975], ["O", 0.7591, 0.9092, 0.7638], ["O", 0.5888, 0.8909, 0.7174], ["B", 0.27, 0.9742, 0.5715], ["O", 0.9813, 0.8244, 0.703], ["Y", 0.1487, 0.4373, 0.6469], ["Y", 0.7815, 0.7282, 0.9084], ["Y", 0.4908, 0.9629, 0.8393], ["O", 0.3592, 0.6739, 0.9111], ["B", 0.0483, 0.9271, 0.7114], ["Y", 0.3574, 0.7471, 0.6072], ["O", 0.341, 0.5034, 0.6712], ["Y", 0.1867, 0.7602, 0.9187], ["O", 0.2266, 0.4808, 0.7777], ["B", 0.0801, 0.1782, 0.8368], ["O", 0.1937, 0.7302, 0.4816], ["O", 0.4295, 0.1603, 0.8503], ["O", 0.5988, 0.8272, 0.8971], ["O", 0.1694, 0.9269, 0.7246], ["B", 0.3237, 0.4106, 0.9297], ["Y", 0.7552, 0.97, 0.505], ["Y", 0.9056, 0.6284, 0.7134], ["Y", 0.7137, 0.3951, 0.745], ["O", 0.2514, 0.432, 0.9643], ["O", 0.8802, 0.3706, 0.4578], ["B", 0.6722, 0.0622, 0.6056], ["O", 0.8626, 0.4631, 0.853], ["O", 0.9669, 0.8556, 0.8127], ["Y", 0.5025, 0.3453, 0.8716], ["B", 0.3172, 0.1717, 0.528], ["O", 0.9812, 0.0362, 0.7095], ["B", 0.5071, 0.8723, 0.9227], ["O", 0.2825, 0.2354, 0.491], ["O", 0.9727, 0.7522, 0.9475], ["O", 0.6715, 0.4374, 0.8135], ["O", 0.2008, 0.2203, 0.7355], ["O", 0.7153, 0.7692, 0.4879], ["O", 0.0595, 0.496, 0.4886], ["B", 0.6392, 0.8781, 0.7587], ["Y", 0.6115, 0.6343, 0.807], ["O", 0.5591, 0.4733, 0.6835], ["Y", 0.6168, 0.2454, 0.5295], ["O", 0.5997, 0.6175, 0.4453], ["O", 0.772, 0.7429, 0.6707], ["B", 0.4497, 0.4486, 0.6613], ["O", 0.5526, 0.7354, 0.6204], ["O", 0.2244, 0.8365, 0.8547], ["O", 0.2361, 0.2487, 0.6576], ["O", 0.7936, 0.5134, 0.9425], ["O", 0.5757, 0.226, 0.7637], ["O", 0.4347, 0.9642, 0.9063], ["Y", 0.253, 0.635, 0.7278], ["B", 0.1907, 0.7281, 0.8318], ["Y", 0.0375, 0.8295, 0.5286], ["O", 0.2055, 0.7394, 0.7883], ["O", 0.998, 0.6502, 0.5558], ["O", 0.2495, 0.0703, 0.5418], ["O", 0.0187, 0.1145, 0.8028], ["O", 0.0019, 0.3237, 0.6754], ["O", 0.4133, 0.2149, 0.5515], ["B", 0.8836, 0.3587, 0.6766], ["O", 0.4633, 0.2312, 0.9452], ["B", 0.4404, 0.5867, 0.9014], ["O", 0.8633, 0.8768, 0.5549], ["Y", 0.3769, 0.9362, 0.7183], ["Y", 0.155, 0.9469, 0.7997], ["B", 0.9052, 0.7437, 0.8112], ["Y", 0.7484, 0.7716, 0.6014], ["Y", 0.2556, 0.5617, 0.5141], ["O", 0.4033, 0.6554, 0.5474], ["O", 0.7065, 0.3282, 0.8772], ["O", 0.4194, 0.4919, 0.4784], ["O", 0.7292, 0.9746, 0.6297], ["Y", 0.3759, 0.2055, 0.7822], ["O", 0.5664, 0.8281, 0.7902], ["O", 0.5569, 0.0217, 0.4818], ["O", 0.1322, 0.1409, 0.9858], ["Y", 0.4042, 0.1721, 0.6232], ["O", 0.9178, 0.4128, 0.7569], ["O", 0.3561, 0.9989, 0.7846], ["O", 0.2237, 0.9515, 0.9499], ["B", 0.667, 0.1613, 0.7842], ["O", 0.0155, 0.4571, 0.5901], ["O", 0.483, 0.8354, 0.9644], ["O", 0.6988, 0.6017, 0.7432], ["O", 0.3772, 0.87, 0.4529], ["B", 0.0654, 0.5678, 0.5785], ["O", 0.832, 0.4711, 0.6682]]}, "structure_after_r2scan": {"lattice_angstrom": [[10.88, 0.0, 0.0], [0.0, 10.88, 0.0], [0.0, 0.0, 31.014]], "sites_fractional": [["Si", 0.0121, 0.0153, 0.4334], ["Si", 0.2268, 0.2082, 0.4413], ["Si", 0.993, 0.4678, 0.4432], ["Si", 0.2662, 0.7812, 0.4378], ["Si", 0.4847, 0.9759, 0.4403], ["Si", 0.7818, 0.2657, 0.4408], ["Si", 0.4943, 0.5137, 0.4329], ["Si", 0.7109, 0.7244, 0.4376], ["Si", 0.1299, 0.3653, 0.3977], ["Si", 0.376, 0.1173, 0.3968], ["Si", 0.1249, 0.8772, 0.3922], ["Si", 0.3635, 0.6315, 0.3918], ["Si", 0.623, 0.367, 0.3992], ["Si", 0.8756, 0.13, 0.3921], ["Si", 0.6214, 0.8733, 0.3932], ["Si", 0.8769, 0.6192, 0.4016], ["Si", 0.0039, 0.2514, 0.3498], ["Si", 0.2513, 0.0009, 0.3497], ["Si", 0.9959, 0.7449, 0.3527], ["Si", 0.2449, 0.4963, 0.3511], ["Si", 0.4993, 0.2471, 0.3526], ["Si", 0.7487, 0.0, 0.3507], ["Si", 0.4975, 0.7495, 0.3491], ["Si", 0.7492, 0.4976, 0.3537], ["Si", 0.125, 0.125, 0.3069], ["Si", 0.375, 0.375, 0.3069], ["Si", 0.125, 0.625, 0.3069], ["Si", 0.375, 0.875, 0.3069], ["Si", 0.625, 0.125, 0.3069], ["Si", 0.875, 0.375, 0.3069], ["Si", 0.625, 0.625, 0.3069], ["Si", 0.875, 0.875, 0.3069], ["Si", 0.0, 0.0, 0.2631], ["Si", 0.25, 0.25, 0.2631], ["Si", 0.0, 0.5, 0.2631], ["Si", 0.25, 0.75, 0.2631], ["Si", 0.5, 0.0, 0.2631], ["Si", 0.75, 0.25, 0.2631], ["Si", 0.5, 0.5, 0.2631], ["Si", 0.75, 0.75, 0.2631], ["Si", 0.125, 0.375, 0.2192], ["Si", 0.375, 0.125, 0.2192], ["Si", 0.125, 0.875, 0.2192], ["Si", 0.375, 0.625, 0.2192], ["Si", 0.625, 0.375, 0.2192], ["Si", 0.875, 0.125, 0.2192], ["Si", 0.625, 0.875, 0.2192], ["Si", 0.875, 0.625, 0.2192], ["Si", 0.0, 0.25, 0.1754], ["Si", 0.25, 0.0, 0.1754], ["Si", 0.0, 0.75, 0.1754], ["Si", 0.25, 0.5, 0.1754], ["Si", 0.5, 0.25, 0.1754], ["Si", 0.75, 0.0, 0.1754], ["Si", 0.5, 0.75, 0.1754], ["Si", 0.75, 0.5, 0.1754], ["Si", 0.125, 0.125, 0.1315], ["Si", 0.375, 0.375, 0.1315], ["Si", 0.125, 0.625, 0.1315], ["Si", 0.375, 0.875, 0.1315], ["Si", 0.625, 0.125, 0.1315], ["Si", 0.875, 0.375, 0.1315], ["Si", 0.625, 0.625, 0.1315], ["Si", 0.875, 0.875, 0.1315], ["Si", 0.9961, 0.0003, 0.0888], ["Si", 0.258, 0.2457, 0.0878], ["Si", 0.9953, 0.5014, 0.0895], ["Si", 0.2506, 0.7528, 0.0861], ["Si", 0.4986, 1.0, 0.0871], ["Si", 0.7461, 0.2588, 0.0851], ["Si", 0.5014, 0.4986, 0.0849], ["Si", 0.7557, 0.7486, 0.0884], ["Si", 0.1297, 0.381, 0.0509], ["Si", 0.3727, 0.1159, 0.0392], ["Si", 0.1113, 0.8723, 0.0436], ["Si", 0.3838, 0.6328, 0.0413], ["Si", 0.6206, 0.3792, 0.0342], ["Si", 0.8817, 0.1336, 0.0456], ["Si", 0.6387, 0.8821, 0.0468], ["Si", 0.8703, 0.618, 0.0424], ["Si", 0.0295, 0.2442, 0.006], ["Si", 0.2083, 0.0152, 0.9992], ["Si", 0.0104, 0.7232, 0.999], ["Si", 0.2256, 0.5249, 0.0067], ["Si", 0.5176, 0.2179, 0.9934], ["Si", 0.741, 0.0288, 0.0027], ["Si", 0.5348, 0.7484, 0.0023], ["Si", 0.7322, 0.5335, 0.9909], ["O", 0.4548, 0.3627, 0.6323], ["O", 0.5216, 0.588, 0.8707], ["Y", 0.8859, 0.3313, 0.9079], ["Y", 0.5746, 0.686, 0.6887], ["O", 0.8522, 0.9199, 0.8883], ["O", 0.6603, 0.4289, 0.5083], ["O", 0.3563, 0.9739, 0.6014], ["O", 0.9465, 0.9478, 0.4745], ["Y", 0.846, 0.459, 0.542], ["O", 0.136, 0.6369, 0.9867], ["O", 0.3634, 0.1267, 0.699], ["Y", 0.3034, 0.1339, 0.911], ["O", 0.0348, 0.3016, 0.8505], ["O", 0.9395, 0.6619, 0.7842], ["O", 0.7545, 0.1819, 0.4833], ["O", 0.7337, 0.6037, 0.5661], ["O", 0.3948, 0.3958, 0.8127], ["O", 0.1934, 0.5756, 0.589], ["O", 0.5963, 0.1511, 0.6274], ["Y", 0.7999, 0.9366, 0.6943], ["B", 0.3445, 0.4925, 0.7905], ["O", 0.6391, 0.0815, 0.8175], ["Y", 0.6647, 0.3445, 0.6377], ["O", 0.8523, 0.129, 0.9017], ["B", 0.7424, 0.422, 0.8485], ["O", 0.7903, 0.2681, 0.692], ["O", 0.2884, 0.3378, 0.899], ["Y", 0.0262, 0.4948, 0.8137], ["O", 0.4275, 0.4833, 0.9261], ["O", 0.1967, 0.8702, 0.5673], ["O", 0.969, 0.3185, 0.9676], ["O", 0.6342, 0.1232, 0.9869], ["Y", 0.5816, 0.6075, 0.5205], ["Y", 0.8359, 0.0219, 0.8255], ["O", 0.7949, 0.7311, 0.8372], ["O", 0.1241, 0.6468, 0.8559], ["O", 0.7824, 0.1977, 0.7787], ["O", 0.1689, 0.1194, 0.8553], ["O", 0.0884, 0.5766, 0.6933], ["O", 0.7452, 0.319, 0.5776], ["O", 0.6677, 0.062, 0.5623], ["O", 0.6396, 0.6561, 0.9795], ["O", 0.8, 0.9728, 0.9579], ["O", 0.4172, 0.5861, 0.7744], ["Y", 0.9722, 0.2274, 0.7412], ["B", 0.8369, 0.0138, 0.917], ["O", 0.1138, 0.1137, 0.4523], ["O", 0.3687, 0.7573, 0.6869], ["B", 0.2536, 0.1972, 0.6979], ["O", 0.7507, 0.9206, 0.7644], ["O", 0.5843, 0.8927, 0.7169], ["B", 0.2679, 0.9726, 0.5695], ["O", 0.9779, 0.8265, 0.7025], ["Y", 0.1437, 0.435, 0.6489], ["Y", 0.7817, 0.7404, 0.9103], ["Y", 0.4847, 0.9728, 0.8407], ["O", 0.3524, 0.683, 0.9108], ["B", 0.0437, 0.9282, 0.7134], ["Y", 0.3556, 0.7498, 0.6061], ["O", 0.3324, 0.4924, 0.6787], ["Y", 0.1801, 0.7693, 0.9204], ["O", 0.2202, 0.4877, 0.7802], ["B", 0.0735, 0.1874, 0.8394], ["O", 0.1939, 0.7325, 0.481], ["O", 0.4227, 0.1675, 0.8512], ["O", 0.6001, 0.8387, 0.898], ["O", 0.1652, 0.9272, 0.726], ["B", 0.3161, 0.4174, 0.9302], ["Y", 0.754, 0.9732, 0.5047], ["Y", 0.9006, 0.6302, 0.7138], ["Y", 0.7075, 0.4018, 0.7466], ["O", 0.2441, 0.4365, 0.9649], ["O", 0.8794, 0.373, 0.4587], ["B", 0.6672, 0.0613, 0.6062], ["O", 0.8554, 0.4739, 0.8546], ["O", 0.9599, 0.8651, 0.8111], ["Y", 0.4966, 0.3515, 0.8735], ["B", 0.3159, 0.172, 0.5272], ["O", 0.9753, 0.037, 0.7142], ["B", 0.5066, 0.8802, 0.9238], ["O", 0.2852, 0.2356, 0.49], ["O", 0.9706, 0.7566, 0.9493], ["O", 0.666, 0.4479, 0.8145], ["O", 0.1953, 0.2215, 0.7362], ["O", 0.7148, 0.7734, 0.4875], ["O", 0.0618, 0.4963, 0.4883], ["B", 0.6321, 0.8858, 0.7587], ["Y", 0.605, 0.6441, 0.8082], ["O", 0.5532, 0.4725, 0.6867], ["Y", 0.6109, 0.2451, 0.5286], ["O", 0.6015, 0.6189, 0.4457], ["O", 0.769, 0.7442, 0.671], ["B", 0.4414, 0.4429, 0.6667], ["O", 0.5506, 0.7356, 0.6201], ["O", 0.2124, 0.8461, 0.8561], ["O", 0.2256, 0.2417, 0.6578], ["O", 0.7935, 0.5155, 0.9438], ["O", 0.569, 0.2325, 0.7654], ["O", 0.4337, 0.9729, 0.9079], ["Y", 0.2456, 0.6382, 0.7293], ["B", 0.1816, 0.7372, 0.833], ["Y", 0.0339, 0.829, 0.5269], ["O", 0.2012, 0.7483, 0.7897], ["O", 0.0063, 0.6501, 0.5557], ["O", 0.2482, 0.0697, 0.5403], ["O", 0.0124, 0.1234, 0.8053], ["O", 0.9939, 0.3256, 0.6771], ["O", 0.4085, 0.2168, 0.5523], ["B", 0.875, 0.3587, 0.6784], ["O", 0.4613, 0.2386, 0.9456], ["B", 0.4339, 0.5955, 0.9019], ["O", 0.8619, 0.8784, 0.5548], ["Y", 0.3728, 0.9346, 0.7209], ["Y", 0.1488, 0.9566, 0.801], ["B", 0.8981, 0.7535, 0.811], ["Y", 0.7477, 0.7741, 0.6013], ["Y", 0.254, 0.5642, 0.5134], ["O", 0.4022, 0.6587, 0.5472], ["O", 0.6995, 0.3379, 0.8782], ["O", 0.4201, 0.496, 0.4786], ["O", 0.7277, 0.9756, 0.6302], ["Y", 0.3691, 0.2139, 0.7834], ["O", 0.5571, 0.8386, 0.7902], ["O", 0.5543, 0.0299, 0.482], ["O", 0.1311, 0.1433, 0.9866], ["Y", 0.3951, 0.1678, 0.6234], ["O", 0.9127, 0.4202, 0.7578], ["O", 0.3491, 0.0075, 0.7862], ["O", 0.2223, 0.9566, 0.9508], ["B", 0.6611, 0.1707, 0.7867], ["O", 0.0105, 0.4586, 0.592], ["O", 0.4817, 0.838, 0.9648], ["O", 0.692, 0.6089, 0.7442], ["O", 0.3777, 0.8732, 0.4539], ["B", 0.0674, 0.5651, 0.5793], ["O", 0.8205, 0.4699, 0.6702]]}, "definitions": "The barrier for holes is the channel's valence edge less the insulator's, and that for electrons is the insulator's conduction edge less the channel's. By our own rule, the glass's valence edge passes over one filled level for every 20 anions, which in oxides usually puts it 0.2 to 0.7 eV under the highest, and with nitrogen can put it further. Its conduction edge passes over up to as many empty levels that are spread over fewer than ten atoms.", "run_times": ["r²SCAN and HSE06 on the channel's crystal in our DFT code (8 atoms): 26 s on 16 vCPUs (Intel Xeon).", "melt, quench and vibrations of the glass with PET-MAD, 6 runs (110 atoms): 1,364 to 1,529 s each on 4 vCPUs (Intel Xeon).", "r²SCAN relaxation of the glass in our DFT code, 6 runs (110 atoms): 277 to 984 s each on 16 vCPUs (AMD EPYC, Intel Xeon).", "levels of the glass in our DFT code, once with HSE06 and twice with dielectric-dependent PBE0, 6 runs (110 atoms): 266 to 336 s each on 16 vCPUs (AMD EPYC).", "melt and quench of the insulator on the channel with PET-MAD, 10 runs (224 atoms): 528 to 1,653 s each on 16 vCPUs (AMD EPYC, Intel Xeon).", "r²SCAN relaxation of the stack in our DFT code, 10 runs (224 atoms): 111 to 186 s each on 16 vCPUs (AMD EPYC, Intel Xeon)."]}